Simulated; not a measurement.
{"material": "amorphous B₃₀Y₂₆Zr₂₄Si₂₀ oxide", "nominal_atomic_percent": {"B": 11.03, "O": 63.24, "Si": 7.35, "Y": 9.56, "Zr": 8.82}, "how_its_cells_were_made": "The learned potential PET-MAD-S 1.6 cooled 6 melts of about 99 atoms (starting temperature 3900 to 4400 K) at 110 to 120 K/ps, with its pressure corrected to DFT's, to 45% of their starting temperature, and then to 300 K in a few ps. VASP, in r²SCAN+rVV10 without spin, then relaxed each glass's atoms and volume at 0 K. Springs kept the hot anions from pairing. So fast a quench leaves more disorder than a real glass has, and the composition may really crystallise or unmix.", "cell": "Number 6 of 6. One cell's values scatter about the glass's.", "atoms_in_the_cell": {"B": 10, "O": 64, "Si": 8, "Y": 10, "Zr": 9}, "structure": {"method": "A learned potential's quench, last relaxed in r²SCAN+rVV10 by our DFT code.", "cubic_cell_side_angstrom": 10.937, "positions_angstrom": {"B": [[5.52, 4.31, 0.22], [4.69, 5.02, 6.88], [2.62, 2.86, 1.24], [6.39, 9.46, 0.35], [2.59, 2.88, 5.43], [3.13, 8.21, 1.96], [5.19, 9.09, 8.32], [0.98, 1.76, 7.21], [2.38, 0.32, 1.31], [1.51, 6.04, 9.75]], "O": [[10.47, 7.84, 7.21], [1.83, 7.92, 2.5], [10.16, 3.62, 10.19], [3.0, 1.49, 0.83], [4.17, 10.4, 4.88], [7.95, 8.3, 8.15], [0.43, 2.54, 8.15], [4.16, 8.5, 2.76], [10.31, 2.6, 4.64], [5.13, 5.38, 5.6], [7.03, 1.32, 10.22], [10.29, 8.74, 1.28], [0.72, 0.37, 7.41], [2.55, 6.86, 9.38], [4.96, 5.56, 10.82], [4.71, 9.76, 9.39], [9.64, 3.52, 2.34], [1.35, 3.17, 0.83], [8.32, 9.84, 6.04], [6.65, 1.42, 5.57], [5.11, 7.73, 8.3], [6.57, 4.25, 1.09], [9.01, 5.81, 0.91], [7.13, 7.29, 5.45], [5.6, 1.45, 3.2], [9.96, 9.2, 4.19], [5.13, 3.22, 10.41], [1.39, 10.64, 0.62], [10.71, 1.02, 2.51], [0.98, 6.59, 4.8], [3.39, 5.08, 7.2], [5.94, 5.88, 3.16], [3.24, 8.05, 5.87], [8.26, 1.45, 3.39], [5.17, 1.58, 8.1], [9.7, 0.56, 10.38], [1.45, 9.28, 8.75], [2.5, 0.86, 9.25], [3.96, 2.55, 5.39], [8.84, 5.91, 8.03], [3.18, 8.26, 0.61], [8.05, 7.43, 2.55], [8.93, 5.32, 4.34], [2.1, 3.8, 4.61], [9.85, 7.71, 9.81], [0.79, 5.46, 8.76], [8.38, 3.46, 7.45], [6.83, 3.61, 4.09], [1.49, 9.89, 5.01], [3.5, 3.59, 1.86], [3.3, 6.1, 3.54], [5.76, 4.62, 7.66], [2.81, 10.75, 2.49], [5.92, 9.79, 7.29], [5.54, 10.39, 0.88], [1.86, 2.05, 6.25], [0.08, 4.79, 6.45], [8.14, 10.84, 8.41], [3.16, 10.46, 7.06], [1.03, 6.13, 0.1], [6.4, 9.48, 3.7], [6.24, 8.11, 0.27], [7.72, 9.83, 10.92], [0.74, 5.4, 2.67]], "Si": [[6.89, 1.99, 4.05], [9.33, 7.42, 8.29], [9.76, 2.09, 3.2], [2.95, 9.6, 5.62], [1.76, 6.48, 3.4], [2.05, 10.65, 8.25], [7.56, 9.69, 7.44], [8.19, 0.25, 10.03]], "Y": [[7.42, 5.16, 6.08], [0.99, 8.47, 10.71], [4.44, 4.19, 3.68], [5.01, 7.35, 4.51], [4.68, 1.0, 10.2], [0.53, 1.67, 10.31], [0.5, 9.96, 2.84], [1.75, 6.39, 6.91], [6.69, 3.03, 8.77], [10.55, 9.71, 6.2]], "Zr": [[4.93, 10.51, 2.87], [7.65, 5.21, 2.58], [4.89, 0.97, 6.3], [4.48, 7.3, 10.18], [8.05, 8.54, 4.27], [10.69, 4.64, 0.9], [10.09, 4.2, 8.16], [8.7, 7.83, 0.68], [10.81, 4.57, 4.51]]}}, "density": {"method": "The volume that VASP's r²SCAN+rVV10 gave after the learned potential's quench.", "known_error": "It was 4% from the measured density (root mean square) in 45 oxide glasses and dense films.", "g_per_cm3": 3.89}, "thermal_conductivity": {"method": "Calculated by the harmonic theory of Allen and Feldman, in r²SCAN+rVV10 without spin, by our plane-wave PAW DFT code. That relaxed the cell's atoms again at its volume, to 0.003 eV/Å, and found its force constants by perturbation theory, at 500 eV and Γ. They were interpolated to 4×4×4 wavevectors, with the long-ranged forces of the Born charges. A mode's diffusivity sums its couplings to the others by the heat flux, and we gave that sum's delta function a Gaussian's standard deviation of 1.2 meV, which is four spacings of the lower half of the modes. The modes have Bose–Einstein statistics, and the structure is frozen at every temperature. Anharmonicity, the long free paths of sound waves, any electrons' heat and a film's interfaces are left out.", "known_error": "It usually reads low, and it failed its check on films. For about 55 bulk oxide glasses at room temperature, it gave a median 0.8 of the measured value, and 0.65 to 1.1 for eight in ten. About a quarter of those were measured as diffusivities, which we multiplied by our own heat capacities. For 19 oxide and nitride films the median was 0.8 too, but that range was 0.5 to 1.6, and it predicted the changes between one laboratory's films no better than assuming none. In–Zn and In–Ga–Zn oxides read 0.45 to 0.75, and no oxide of Hf or Zr could be checked. Other temperatures are nearly unchecked, and the cold values can be much lower still, as Si₃N₄'s was at 100 K.", "at_300_k_w_per_m_k": 0.689, "along_x_y_and_z_at_300_k_w_per_m_k": [0.728, 0.655, 0.683], "by_temperature_w_per_m_k": {"100 K": 0.39, "150 K": 0.516, "200 K": 0.596, "250 K": 0.65, "300 K": 0.689, "400 K": 0.738, "500 K": 0.768, "600 K": 0.787}}, "dielectric_response": {"method": "Perturbation theory in r²SCAN+rVV10 by our DFT code, on a shifted 2×2×2 mesh, with the ions' part from the harmonic modes at Γ. One soft mode can dominate that part in a cell.", "known_error": "These weren't themselves checked against measurements. In 356 oxide cells both constants were a median 2% above those of a method in VASP, whose static constant erred by about 25% against measured oxides. That one was 1.6 to 1.8 times too high for five of nine films with much La or Zr, and only 0.4 to 0.6 of the four highest measured constants, those of Nb₂O₅, SrTa₂O₆, LaLuO₃ and a bismuth borate.", "electronic_dielectric_constant": 3.26, "static_dielectric_constant": 11.3, "mean_born_charges_e": {"B": 2.38, "O": -2.07, "Si": 3.33, "Y": 3.8, "Zr": 4.87}}, "run_times": ["r²SCAN+rVV10 relaxation, perturbation theory with a field and Allen–Feldman sums in our DFT code (101 atoms): 540 s on 16 vCPUs (AMD EPYC)."]}